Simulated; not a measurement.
{"material": "Cd₀.₁₈₇₅Mg₀.₈₁₂₅S/Ge on Ge(110)", "family": "junctions between semiconductors of different families", "design": {"substrate": "Ge", "face": "110", "first": "Cd0.1875Mg0.8125S", "second": "Ge"}, "junction": "Cd₀.₁₈₇₅Mg₀.₈₁₂₅S/Ge on Ge(110)", "substrate": "Ge", "face": "110", "method": "VASP. Each layer is strained to the substrate's lattice and relaxed in r²SCAN+rVV10. Its band edges are HSE06's, plus the shift that spin–orbit coupling gives the valence edge in r²SCAN. A superlattice of the two, relaxed in r²SCAN, lines them up. An alloy's conduction edge is the centre of its lowest unfolded valley. Its valence edge comes from the centre of its cell's three top levels, split again by the standard three-band formula, with its parents' calculated splitting under this strain and the cell's own strength of spin–orbit coupling.", "check_against_measurements": {"summary": "Against 14 measured junctions between families, the barrier for holes missed by 0.38 eV on average and by up to 0.75. Ten have germanium or its tin alloy as one side, six of them from one laboratory, and all ten steps came out too large in size. Only two join a III–V to a II–VI, and both came out about 0.2 eV too small. The other two, with silicon and copper chloride, came out 0.6 eV too small, and silicon-rich layers were left out of these rules after that was seen. Ten were measured on (001), where the offset depends on the interface's make-up, and all were calculated on (110). Barriers for electrons missed by 0.34 on average, their changes were no better than predicting none, and the gaps weren't scored.", "properties": {"barrier for holes": {"bar": "missed, with values 0.38 eV off on average against a bar of 0.34, though its error in a change is 0.17 where predicting no change has 0.49", "least_change_taken_as_resolved": "0.65 eV"}}, "failed": {"barrier for electrons": "an error in a change of 0.34 eV, against a bar of 0.17 and 0.33 for predicting no change"}}, "limits": "The atoms are at rest and the interfaces abrupt. Each layer is taken as coherent and uniform, whether or not it could be grown so. This method's gaps are mostly too small, by up to about 0.3 eV in cubic III–V compounds, 0.5 in cubic II–VI ones and 0.9 in ZnO, so it can close a narrow gap that is really open. Real interfaces between families mix and dope each other, which is left out. Against the centre of the top levels in cells of 256 atoms, in r²SCAN without spin–orbit coupling, an alloy's valence edge was mostly within 0.04 eV, but up to 0.12 too low in alloys of very unlike anions, whose highest, partly localised level lay up to 0.18 above it. The small cell also mixes the valleys, so the conduction edge can lie 0.3 eV above the cell's lowest level, and is then uncertain by about 0.1.", "definition": "A barrier is the step in energy that a carrier meets in passing from the first layer into the second, as the mean of the superlattice's two interfaces. For electrons it is the second layer's conduction edge less the first's, and for holes the first layer's valence edge less the second's.", "barriers_eV": {"HSE06": {"electrons": -0.307, "holes": -2.791}, "HSE06 with spin–orbit coupling": {"electrons": -0.307, "holes": -2.876}}, "alignment_as_calculated": "of type I, with both carriers in the second layer, though its smaller barrier is near enough to zero for the method's error to change the type", "first_layer": {"material": "Cd0.1875Mg0.8125S", "cell": "one special quasirandom structure of 32 atoms", "unstrained_a_by_Vegards_law_A": 5.687, "mean_strain_in_plane_percent": -0.65, "strain_along_growth_axis_percent": 0.6, "mean_tensile_stress_in_plane_GPa": -0.6, "mean_bond_lengths_A": {"Cd–S": 2.531, "Mg–S": 2.441}, "band_gap_eV": {"HSE06": 3.91, "HSE06 with spin–orbit coupling": 3.899}, "HSE06_valleys_above_conduction_edge_eV": {"Γ": [0.0], "X": [0.77, 0.77, 0.74], "Δ": [0.95, 0.95, 0.93], "L": [1.8, 1.8, 1.71, 1.71]}, "splitting_of_top_two_valence_bands_from_its_parents_under_this_strain_eV": 0.034, "small_cells_own_highest_level_above_the_valence_edge_eV": 0.084, "structure_before_relaxing": {"cell_A": [[7.99, 0.0, 0.0], [0.0, 11.3, 0.0], [0.0, 0.0, 8.074]], "symbols": ["Cd", "S", "Mg", "S", "Mg", "S", "Mg", "S", "Cd", "S", "Mg", "S", "Mg", "S", "Mg", "S", "Mg", "S", "Mg", "S", "Mg", "S", "Mg", "S", "Cd", "S", "Mg", "S", "Mg", "S", "Mg", "S"], "positions_A": [[0.0, 0.0, 1.009], [0.0, 1.412, 3.028], [1.998, 2.825, 3.028], [1.998, 4.238, 1.009], [0.0, 0.0, 5.046], [0.0, 1.412, 7.065], [1.998, 2.825, 7.065], [1.998, 4.238, 5.046], [0.0, 5.65, 1.009], [0.0, 7.062, 3.028], [1.998, 8.475, 3.028], [1.998, 9.888, 1.009], [0.0, 5.65, 5.046], [0.0, 7.062, 7.065], [1.998, 8.475, 7.065], [1.998, 9.888, 5.046], [3.995, 0.0, 1.009], [3.995, 1.412, 3.028], [5.993, 2.825, 3.028], [5.993, 4.238, 1.009], [3.995, 0.0, 5.046], [3.995, 1.412, 7.065], [5.993, 2.825, 7.065], [5.993, 4.238, 5.046], [3.995, 5.65, 1.009], [3.995, 7.062, 3.028], [5.993, 8.475, 3.028], [5.993, 9.888, 1.009], [3.995, 5.65, 5.046], [3.995, 7.062, 7.065], [5.993, 8.475, 7.065], [5.993, 9.888, 5.046]]}, "structure_after_relaxing": {"cell_A": [[7.99, 0.0, 0.0], [0.0, 11.3, 0.0], [0.0, 0.0, 8.091]], "symbols": ["Cd", "S", "Mg", "S", "Mg", "S", "Mg", "S", "Cd", "S", "Mg", "S", "Mg", "S", "Mg", "S", "Mg", "S", "Mg", "S", "Mg", "S", "Mg", "S", "Cd", "S", "Mg", "S", "Mg", "S", "Mg", "S"], "positions_A": [[-0.0, 0.003, 1.011], [0.0, 1.432, 3.103], [2.002, 2.811, 3.063], [1.996, 4.124, 1.011], [-0.0, -0.019, 5.056], [-0.0, 1.432, 7.01], [2.002, 2.811, 7.051], [1.994, 4.237, 5.057], [0.0, 5.673, 1.011], [0.0, 7.115, 3.095], [2.002, 8.502, 3.058], [2.062, 9.833, 1.011], [0.0, 5.663, 5.057], [0.0, 7.115, 7.019], [2.002, 8.502, 7.056], [2.005, 9.906, 5.057], [3.995, 0.021, 1.011], [3.995, 1.397, 3.04], [5.989, 2.811, 3.062], [5.994, 4.124, 1.011], [3.995, 0.018, 5.056], [3.995, 1.397, 7.073], [5.988, 2.811, 7.051], [5.997, 4.237, 5.057], [3.995, 5.675, 1.011], [3.995, 7.097, 3.105], [5.989, 8.502, 3.058], [5.928, 9.833, 1.011], [3.995, 5.632, 5.057], [3.995, 7.097, 7.008], [5.989, 8.502, 7.056], [5.985, 9.906, 5.057]]}}, "second_layer": {"material": "Ge", "cell": "four atoms", "unstrained_a_by_Vegards_law_A": 5.65, "mean_strain_in_plane_percent": 0.0, "strain_along_growth_axis_percent": -0.0, "mean_tensile_stress_in_plane_GPa": -0.1, "mean_bond_lengths_A": {"Ge–Ge": 2.447}, "band_gap_eV": {"HSE06": 0.812, "HSE06 with spin–orbit coupling": 0.716}, "HSE06_valleys_above_conduction_edge_eV": {"L": [-0.0, -0.0, 0.0, 0.0], "Γ": [0.09], "Δ": [0.24, 0.24, 0.24], "X": [0.44, 0.44, 0.44]}, "r2SCAN_splitting_of_top_two_valence_bands_eV": 0.0, "structure_before_relaxing": {"cell_A": [[3.995, 0.0, 0.0], [0.0, 5.65, 0.0], [0.0, 0.0, 3.995]], "symbols": ["Ge", "Ge", "Ge", "Ge"], "positions_A": [[0.0, 0.0, 0.999], [0.0, 1.412, 2.996], [1.998, 2.825, 2.996], [1.998, 4.238, 0.999]]}, "structure_after_relaxing": {"cell_A": [[3.995, 0.0, 0.0], [0.0, 5.65, 0.0], [0.0, 0.0, 3.995]], "symbols": ["Ge", "Ge", "Ge", "Ge"], "positions_A": [[0.0, 0.0, 0.999], [0.0, 1.412, 2.996], [1.998, 2.825, 2.996], [1.998, 4.238, 0.999]]}}, "superlattice_before_relaxing": {"cell_A": [[7.99, 0.0, 0.0], [0.0, 11.3, 0.0], [0.0, 0.0, 32.162]], "symbols": ["Cd", "S", "Mg", "S", "Mg", "S", "Mg", "S", "Cd", "S", "Mg", "S", "Mg", "S", "Mg", "S", "Mg", "S", "Mg", "S", "Mg", "S", "Mg", "S", "Cd", "S", "Mg", "S", "Mg", "S", "Mg", "S", "Cd", "S", "Mg", "S", "Mg", "S", "Mg", "S", "Cd", "S", "Mg", "S", "Mg", "S", "Mg", "S", "Mg", "S", "Mg", "S", "Mg", "S", "Mg", "S", "Cd", "S", "Mg", "S", "Mg", "S", "Mg", "S", "Ge", "Ge", "Ge", "Ge", "Ge", "Ge", "Ge", "Ge", "Ge", "Ge", "Ge", "Ge", "Ge", "Ge", "Ge", "Ge", "Ge", "Ge", "Ge", "Ge", "Ge", "Ge", "Ge", "Ge", "Ge", "Ge", "Ge", "Ge", "Ge", "Ge", "Ge", "Ge", "Ge", "Ge", "Ge", "Ge", "Ge", "Ge", "Ge", "Ge", "Ge", "Ge", "Ge", "Ge", "Ge", "Ge", "Ge", "Ge", "Ge", "Ge", "Ge", "Ge", "Ge", "Ge", "Ge", "Ge", "Ge", "Ge", "Ge", "Ge", "Ge", "Ge", "Ge", "Ge"], "positions_A": [[7.99, 0.003, 1.011], [0.0, 1.432, 3.103], [2.002, 2.811, 3.063], [1.996, 4.124, 1.011], [7.99, 11.281, 5.056], [7.99, 1.432, 7.01], [2.002, 2.811, 7.051], [1.994, 4.237, 5.057], [0.0, 5.673, 1.011], [0.0, 7.115, 3.095], [2.002, 8.502, 3.058], [2.062, 9.833, 1.011], [0.0, 5.663, 5.057], [0.0, 7.115, 7.019], [2.002, 8.502, 7.056], [2.005, 9.906, 5.057], [3.995, 0.021, 1.011], [3.995, 1.397, 3.04], [5.989, 2.811, 3.062], [5.994, 4.124, 1.011], [3.995, 0.018, 5.056], [3.995, 1.397, 7.073], [5.988, 2.811, 7.051], [5.997, 4.237, 5.057], [3.995, 5.675, 1.011], [3.995, 7.097, 3.105], [5.989, 8.502, 3.058], [5.928, 9.833, 1.011], [3.995, 5.632, 5.057], [3.995, 7.097, 7.008], [5.989, 8.502, 7.056], [5.985, 9.906, 5.057], [7.99, 0.003, 9.102], [0.0, 1.432, 11.194], [2.002, 2.811, 11.153], [1.996, 4.124, 9.102], [7.99, 11.281, 13.147], [7.99, 1.432, 15.101], [2.002, 2.811, 15.142], [1.994, 4.237, 13.148], [0.0, 5.673, 9.102], [0.0, 7.115, 11.185], [2.002, 8.502, 11.149], [2.062, 9.833, 9.102], [0.0, 5.663, 13.147], [0.0, 7.115, 15.11], [2.002, 8.502, 15.147], [2.005, 9.906, 13.148], [3.995, 0.021, 9.102], [3.995, 1.397, 11.13], [5.989, 2.811, 11.153], [5.994, 4.124, 9.102], [3.995, 0.018, 13.147], [3.995, 1.397, 15.164], [5.988, 2.811, 15.141], [5.997, 4.237, 13.147], [3.995, 5.675, 9.102], [3.995, 7.097, 11.196], [5.989, 8.502, 11.148], [5.928, 9.833, 9.102], [3.995, 5.632, 13.148], [3.995, 7.097, 15.099], [5.989, 8.502, 15.147], [5.985, 9.906, 13.148], [7.99, 0.0, 17.18], [7.99, 1.412, 19.178], [1.998, 2.825, 19.178], [1.998, 4.238, 17.18], [7.99, 0.0, 21.175], [7.99, 1.412, 23.173], [1.998, 2.825, 23.173], [1.998, 4.238, 21.175], [7.99, 0.0, 25.171], [7.99, 1.412, 27.168], [1.998, 2.825, 27.168], [1.998, 4.238, 25.171], [7.99, 0.0, 29.166], [7.99, 1.412, 31.163], [1.998, 2.825, 31.163], [1.998, 4.238, 29.166], [7.99, 5.65, 17.18], [7.99, 7.062, 19.178], [1.998, 8.475, 19.178], [1.998, 9.888, 17.18], [7.99, 5.65, 21.175], [7.99, 7.062, 23.173], [1.998, 8.475, 23.173], [1.998, 9.888, 21.175], [7.99, 5.65, 25.171], [7.99, 7.062, 27.168], [1.998, 8.475, 27.168], [1.998, 9.888, 25.171], [7.99, 5.65, 29.166], [7.99, 7.062, 31.163], [1.998, 8.475, 31.163], [1.998, 9.888, 29.166], [3.995, 0.0, 17.18], [3.995, 1.412, 19.178], [5.993, 2.825, 19.178], [5.993, 4.238, 17.18], [3.995, 0.0, 21.175], [3.995, 1.412, 23.173], [5.993, 2.825, 23.173], [5.993, 4.238, 21.175], [3.995, 0.0, 25.171], [3.995, 1.412, 27.168], [5.993, 2.825, 27.168], [5.993, 4.238, 25.171], [3.995, 0.0, 29.166], [3.995, 1.412, 31.163], [5.993, 2.825, 31.163], [5.993, 4.238, 29.166], [3.995, 5.65, 17.18], [3.995, 7.062, 19.178], [5.993, 8.475, 19.178], [5.993, 9.888, 17.18], [3.995, 5.65, 21.175], [3.995, 7.062, 23.173], [5.993, 8.475, 23.173], [5.993, 9.888, 21.175], [3.995, 5.65, 25.171], [3.995, 7.062, 27.168], [5.993, 8.475, 27.168], [5.993, 9.888, 25.171], [3.995, 5.65, 29.166], [3.995, 7.062, 31.163], [5.993, 8.475, 31.163], [5.993, 9.888, 29.166]]}, "superlattice_after_relaxing": {"cell_A": [[7.99, 0.0, 0.0], [0.0, 11.3, 0.0], [0.0, 0.0, 32.162]], "symbols": ["Cd", "S", "Mg", "S", "Mg", "S", "Mg", "S", "Cd", "S", "Mg", "S", "Mg", "S", "Mg", "S", "Mg", "S", "Mg", "S", "Mg", "S", "Mg", "S", "Cd", "S", "Mg", "S", "Mg", "S", "Mg", "S", "Cd", "S", "Mg", "S", "Mg", "S", "Mg", "S", "Cd", "S", "Mg", "S", "Mg", "S", "Mg", "S", "Mg", "S", "Mg", "S", "Mg", "S", "Mg", "S", "Cd", "S", "Mg", "S", "Mg", "S", "Mg", "S", "Ge", "Ge", "Ge", "Ge", "Ge", "Ge", "Ge", "Ge", "Ge", "Ge", "Ge", "Ge", "Ge", "Ge", "Ge", "Ge", "Ge", "Ge", "Ge", "Ge", "Ge", "Ge", "Ge", "Ge", "Ge", "Ge", "Ge", "Ge", "Ge", "Ge", "Ge", "Ge", "Ge", "Ge", "Ge", "Ge", "Ge", "Ge", "Ge", "Ge", "Ge", "Ge", "Ge", "Ge", "Ge", "Ge", "Ge", "Ge", "Ge", "Ge", "Ge", "Ge", "Ge", "Ge", "Ge", "Ge", "Ge", "Ge", "Ge", "Ge", "Ge", "Ge", "Ge", "Ge"], "positions_A": [[7.99, -0.026, 0.961], [0.0, 1.213, 3.2], [2.003, 2.562, 3.073], [1.998, 3.972, 1.041], [7.99, 11.037, 5.11], [7.99, 1.188, 7.058], [2.01, 2.555, 7.045], [2.006, 3.985, 5.066], [0.0, 5.601, 0.973], [0.0, 6.859, 3.205], [1.994, 8.222, 3.083], [2.026, 9.653, 1.047], [0.0, 5.377, 5.117], [0.0, 6.853, 7.059], [2.003, 8.238, 7.053], [2.0, 9.655, 5.066], [3.995, -0.176, 1.109], [3.995, 1.161, 3.142], [5.987, 2.562, 3.073], [5.993, 3.972, 1.041], [3.995, -0.254, 5.12], [3.995, 1.138, 7.116], [5.98, 2.555, 7.045], [5.984, 3.985, 5.066], [3.995, 5.606, 0.973], [3.995, 6.867, 3.199], [5.997, 8.222, 3.083], [5.964, 9.653, 1.047], [3.995, 5.389, 5.109], [3.995, 6.843, 7.058], [5.988, 8.238, 7.053], [5.991, 9.655, 5.066], [7.99, -0.246, 9.143], [0.0, 1.183, 11.244], [2.011, 2.544, 11.116], [1.998, 3.866, 9.091], [7.99, 11.028, 13.192], [7.99, 1.226, 15.167], [1.998, 2.659, 15.104], [2.001, 3.995, 13.067], [0.0, 5.414, 9.139], [0.0, 6.858, 11.227], [2.004, 8.234, 11.112], [2.06, 9.574, 9.091], [0.0, 5.375, 13.164], [-0.0, 6.862, 15.153], [1.996, 8.301, 15.105], [1.998, 9.655, 13.083], [3.995, -0.248, 9.125], [3.995, 1.127, 11.153], [5.979, 2.544, 11.116], [5.992, 3.866, 9.091], [3.995, -0.266, 13.159], [3.995, 1.223, 15.146], [5.992, 2.659, 15.104], [5.989, 3.995, 13.067], [3.995, 5.417, 9.145], [3.995, 6.845, 11.241], [5.987, 8.234, 11.112], [5.93, 9.574, 9.091], [3.995, 5.377, 13.182], [3.995, 6.868, 15.162], [5.994, 8.301, 15.105], [5.992, 9.655, 13.083], [7.99, 0.097, 17.28], [7.99, 1.698, 19.145], [1.998, 3.109, 19.175], [1.998, 4.352, 17.078], [7.99, 0.263, 21.137], [7.99, 1.682, 23.135], [1.998, 3.093, 23.181], [1.998, 4.5, 21.181], [7.99, 0.269, 25.13], [7.99, 1.678, 27.122], [1.996, 3.091, 27.188], [1.997, 4.506, 25.182], [7.99, 0.272, 29.111], [7.99, 1.584, 31.148], [2.029, 2.929, 31.089], [2.001, 4.512, 29.198], [7.99, 5.747, 17.276], [7.99, 7.349, 19.143], [1.998, 8.761, 19.174], [1.996, 10.001, 17.074], [7.99, 5.913, 21.137], [7.99, 7.333, 23.136], [1.998, 8.745, 23.18], [1.998, 10.151, 21.181], [7.99, 5.918, 25.133], [7.99, 7.32, 27.132], [1.997, 8.734, 27.184], [1.997, 10.156, 25.182], [7.99, 5.92, 29.131], [7.99, 7.235, 31.175], [2.004, 8.616, 31.078], [2.005, 10.178, 29.176], [3.995, 0.095, 17.271], [3.995, 1.697, 19.142], [5.993, 3.109, 19.175], [5.992, 4.352, 17.078], [3.995, 0.263, 21.138], [3.995, 1.68, 23.14], [5.993, 3.093, 23.181], [5.993, 4.5, 21.181], [3.995, 0.269, 25.142], [3.995, 1.681, 27.137], [5.994, 3.091, 27.188], [5.993, 4.506, 25.182], [3.995, 0.296, 29.144], [3.995, 1.494, 31.265], [5.962, 2.929, 31.089], [5.989, 4.512, 29.198], [3.995, 5.747, 17.28], [3.995, 7.349, 19.145], [5.992, 8.761, 19.174], [5.994, 10.001, 17.074], [3.995, 5.912, 21.136], [3.995, 7.332, 23.134], [5.992, 8.745, 23.18], [5.993, 10.151, 21.181], [3.995, 5.917, 25.128], [3.995, 7.326, 27.12], [5.994, 8.734, 27.184], [5.993, 10.156, 25.182], [3.995, 5.922, 29.108], [3.995, 7.219, 31.158], [5.986, 8.616, 31.078], [5.985, 10.178, 29.176]]}, "run_times": ["r²SCAN+rVV10 relaxation of a strained layer in VASP, 2 runs (4 to 32 atoms): 65 to 1,760 s each on 16 vCPUs (Intel Xeon).", "r²SCAN and HSE06 levels of a strained layer in VASP, 2 runs (4 to 32 atoms): 246 to 1,202 s each on 16 vCPUs (AMD EPYC, Intel Xeon).", "r²SCAN levels of a strained layer, without and with spin–orbit coupling, in VASP, 2 runs (4 to 32 atoms): 62 to 579 s each on 16 vCPUs (Intel Xeon).", "r²SCAN relaxation of the superlattice in VASP (128 atoms): 3,526 s on 60 vCPUs (AMD EPYC)."]}